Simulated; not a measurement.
{"formula": "ZnV2O(PO4)2", "space_group": "Pnma", "property": "band gap", "method": {"name": "HSE06, without phonons or spin–orbit coupling", "program": "dft", "known_error": "In our tests on seven magnetic oxides of Ti or V, HSE06's gap was 0.9 to 2.2 eV wider than the measured one."}, "notes": ["Excitations within a partly filled d shell can absorb light far below this gap.", "Coordinates of k are in the reciprocal axes of the conventional cell.", "The remaining notes are on the crystal's structure and ground state.", "r²SCAN+U can choose the wrong magnetic order, or give one to a crystal that really has none."], "caution": "The crystal's structure or ground state is in some doubt; see the notes after the results.", "values": {"band_gap_eV": 2.56, "gap_type": "direct", "valence_top_at": "Γ", "conduction_bottom_at": "Γ", "least_direct_gap_eV": 2.56, "sizes_of_the_largest_moments_within_atomic_spheres_μB": {"V": 1.56}}, "structure": {"cell": {"a": 14.175, "b": 6.21, "c": 7.23}, "sites": [["Zn", "4c", 0.2274, 0.25, 0.0742], ["V", "4a", 0, 0, 0], ["V", "4c", 0.1233, 0.25, 0.6463], ["P", "4c", 0.3066, 0.25, 0.6122], ["P", "4c", 0.4273, 0.25, 0.1291], ["O", "4c", -0.0007, 0.25, 0.5198], ["O", "4c", 0.0493, 0.25, 0.8682], ["O", "4c", 0.234, 0.25, 0.4553], ["O", "4c", 0.247, 0.25, 0.7937], ["O", "4c", 0.4737, 0.25, 0.3217], ["O", "8d", 0.1349, 0.5381, 0.1061], ["O", "8d", 0.1432, 0.5608, 0.6188]], "relaxed_in": "r²SCAN+U (U = 1 eV on V)", "starting_structure": "a calculated one from the Materials Project"}, "ground_state": {"method": "r²SCAN+U", "program": "dft", "energy_above_hull_meV_per_atom": 56, "band_gap_eV": 1.06, "magnetic_order": "ferromagnetic", "kind_of_order_is_decided_in_this_method": false}, "notes_on_the_results": {"notes": ["Both edges belong to the majority spin.", "The conduction bands are as low at the zone-boundary point k = (0.5, 0, 0.5), to within 0.01 eV.", "The remaining notes are on the crystal's structure and ground state.", "The magnetic order is undecided, since the lowest states are too close to rank with confidence.", "The gap depends on the order: in r²SCAN+U and on the same k-points, another state, with opposed spins and no net moment, has a gap that is 0.17 eV wider."]}, "run_times": {"this_property": ["HSE06 single point with band energies (56 atoms, 18 k-points, bands at 7 k-points, spin-polarised): 2.8 min on 32 vCPUs (AMD EPYC)."]}}